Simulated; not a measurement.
{"formula": "HoAgSe2", "space_group": "I4_1md", "property": "refractive index and optical absorption", "method": {"name": "r²SCAN by independent particles, moved to HSE06's gap, without excitons, local fields, phonons or spin–orbit coupling", "program": "our DFT code"}, "notes": ["The 4f electrons of Ho are held in the core, so every transition from or to them is missing, and the real crystal can absorb light below these onsets.", "The onsets share the error of HSE06's gap. In our tests on 80 compounds of Cu or Ag, HSE06 missed the measured gap by 0.35 eV on average, and was usually too narrow.", "The remaining notes are on the crystal's structure and ground state.", "A real form can lie above another if it is made at high pressure or temperature. DFT can also misrank two forms, as r²SCAN puts rutile above anatase, and hcp Co above bcc.", "Ho is calculated as trivalent, with its 4f electrons held in the core, so their moment and levels are left out. Its PAW file is pslibrary's, regenerated with an added f projector that was set by agreement with VASP.", "r²SCAN puts Cu's and Ag's filled d levels too high, so such a compound's gap is typically 0.6 to 1.1 eV too narrow, and can close."], "structure": {"cell": {"a": 5.634, "c": 12.289}, "sites": [["Ag", "4a", 0, 0, 0], ["Ho", "4a", 0, 0, 0.4646], ["Se", "4a", 0, 0, 0.2311], ["Se", "4a", 0, 0, 0.6946]], "relaxed_in": "r²SCAN", "starting_structure": "a calculated one from the Materials Project"}, "values": {"refractive_index_at_long_wavelengths": 2.74, "electronic_permittivity": 7.53, "refractive_index_at_589_nm": 3.03, "refractive_index_at_589_nm_by_polarisation": {"across c": 3.08, "along c": 2.92}, "birefringence_at_long_wavelengths": 0.118, "birefringence_at_589_nm": 0.161, "abbe_number": null, "onset_of_direct_absorption_at_1_per_μm_eV": 2.62, "onset_above_band_gap_eV": 1.19, "onset_of_direct_absorption_at_10_per_μm_eV": 3.16, "direct_absorption_at_589_nm_per_μm": 0, "efficiency_of_an_ideal_solar_cell_0.5_μm_thick_by_direct_absorption_percent": 4.6}, "ground_state": {"method": "r²SCAN", "program": "our DFT code", "energy_above_hull_meV_per_atom": 35, "magnetic_order_without_4f_moments": "none"}, "notes_on_the_results": {"notes": ["Every transition is moved up by 0.44 eV, which makes the least direct gap 2.54 eV, as in HSE06. The band gap in HSE06 is 1.43 eV, and without phonons nothing is absorbed between the two.", "The transition across r²SCAN's least direct gap, at Γ, is allowed: its Kane energy 2|p|²/m is 3.86 eV, as a mean over polarisations (0.00 across c and 12 along c).", "Some polarisation reaches 1 per μm at 2.55 eV, and at 2.89 eV all of them do, a spread of 0.34 eV. By axis, it is first reached at 2.89 eV across c and 2.55 eV along c.", "Up to 10 eV, the mean ε₂, smoothed, has peaks of 12 at 4.0 eV, 9.0 at 5.6 eV and 9.1 at 6.6 eV.", "The mean index rises by 0.3213 from 656 to 486 nm, for an Abbe number of 6.3, which doesn't count, since the crystal absorbs at or near those wavelengths.", "Sunlight (AM1.5G) offers 31.7 mA/cm² above the band gap of 1.43 eV, of which a film 500 nm thick on a mirror, with no reflection at its front, absorbs 4.6 by direct transitions. With only the radiative loss of a perfect absorber with that gap, a film's efficiency would be 4.6%. With so indirect a gap a real film also absorbs with a phonon's help, as silicon does, and could be far more efficient.", "The remaining notes are on the crystal's structure and ground state.", "The crystal lies 35 meV per atom above another structure of this formula, one built by analogy with a form of HoAgTe₂, in space group P-42_1m."], "on_the_method": {"known_error": "We have no test with 4f electrons held in the core, and in our tests on 54 other crystals with direct gaps over 1.2 eV, it missed the refractive index measured below the gap by 3% on average."}}, "run_times": {"this_property": ["Our DFT code, HSE06 single point with band energies (8 atoms, 75 k-points, bands at 4 k-points): 81 s on 16 vCPUs (AMD EPYC).", "Our DFT code, r²SCAN single point with independent-particle optics, 2 runs (8 atoms, 75 k-points): 16 s (1 k-point for the optics, 25 empty bands) and 96 s (47 empty bands) on 4 vCPUs.", "Together these used 29 vCPU-minutes."]}}